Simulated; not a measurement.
{"formula": "Bi3SnO7", "space_group": "C222_1", "property": "a calculation that gave no result", "of": {"calculation": "the electrons' response", "settings": {"functional": "hse06"}}, "method": {"name": "the electrons' response in HSE06, for the crystal as relaxed in r²SCAN", "program": "dft"}, "notes": ["The remaining notes are on the crystal's structure and ground state.", "r²SCAN can choose the wrong magnetic order, or give one to a crystal that really has none."], "caution": "The crystal's structure or ground state is in some doubt; see the notes after the results.", "structure": {"cell": {"a": 7.804, "b": 10.764, "c": 7.667}, "sites": [["Bi", "4a", 0.0431, 0, 0], ["Bi", "8c", 0.2349, 0.2626, 0.7617], ["Sn", "4a", 0.5036, 0, 0], ["O", "4b", 0, 0.1378, 0.25], ["O", "4b", 0, 0.5693, 0.25], ["O", "4b", 0, 0.8548, 0.25], ["O", "8c", 0.1804, 0.3633, 0.0435], ["O", "8c", 0.2105, 0.3835, 0.4583]], "relaxed_in": "r²SCAN", "starting_structure": "a calculated one from the Alexandria database"}, "ground_state": {"method": "r²SCAN", "program": "dft", "energy_above_hull_meV_per_atom": 67, "magnetic_order": "antiferromagnetic"}, "notes_on_the_results": {"notes": ["It was stopped before it finished.", "The remaining notes are on the crystal's structure and ground state.", "The ground state's band edges weren't searched for again with spin–orbit coupling, so its gap with that may be too wide.", "In r²SCAN, a gap as narrow as this crystal's is often half the real one, or less.", "By the formula's charges, its Bi has a partly filled s shell, so in the real crystal those ions may split into two valences, and have no moments. In our tests the lowest forms of BaBiO₃, SrBiO₃ and BiO₂ had two Bi sites and no moments."]}, "run_times": {"this_calculation": ["HSE06 single point (44 atoms, 18 k-points, spin-polarised): 4.1 min on 16 vCPUs (Intel Xeon).", "HSE06 DFPT permittivity and Born charges with their ground state, unfinished (44 atoms, 18 k-points, spin-polarised): 10 h on 32 vCPUs (Intel Xeon).", "Together these used 321 vCPU-hours."]}}